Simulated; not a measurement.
{"formula": "ScPd2Ga", "space_group": "Fm-3m", "property": "vacancy", "of": {"defect": "Sc vacancy", "charge": 0}, "method": {"name": "r²SCAN supercell, relaxed in a fixed cell", "program": "dft", "known_error": "In 25 pure metals the vacancy's energy was 0.3 eV from the measured one on average and up to 1.1 eV off; no alloy or metallic compound was checked, and of magnetic compounds only two oxides, whose O vacancies were 0.3 and 0.9 eV too high."}, "notes": ["It is in a supercell of 64 atoms that repeats every 11.0 Å.", "In the compound the chemical potential of Sc is at most its element's, and wherever it is lower, the vacancy costs less by as much."], "caution": "Some of these results are doubtful; see the notes after them.", "structure": {"cell": {"a": 6.336}, "sites": [["Sc", "4a", 0, 0, 0], ["Pd", "8c", 0.25, 0.25, 0.25], ["Ga", "4b", 0.5, 0.5, 0.5]], "relaxed_in": "r²SCAN", "starting_structure": "a measured one from the Crystallography Open Database"}, "values": {"formation_energy_with_its_atom_put_in_its_element_eV": 1.27, "the_same_with_no_atom_moved_eV": 3.18, "element_as": "hcp Sc (space group P6_3/mmc, ferromagnetic in r²SCAN, unlike the real metal; the moments lower that metal by about 40 meV per Sc atom)", "change_of_net_moment_muB": 0.0}, "ground_state": {"method": "r²SCAN", "program": "dft", "energy_above_hull_meV_per_atom": 0, "magnetic_order": "none"}, "notes_on_the_results": {"notes": ["The energy with no atom moved is rough, since it adds the gain by relaxing as found on the relaxation's coarser k-points.", "Relaxing moves the nearest atoms: 8 Pd by between 0.89 Å inwards and 0.08 Å outwards; 6 Ga by 0.08 Å outwards. The distances that shorten by 0.4 Å or more, to under 3.6 Å, are 6 Pd–Pd from 4.48 to 3.03 Å.", "The final run's finer k-points raised the vacancy's energy by 0.09 eV, which is included. One Ga lies 7.1 Å away, about as far as the supercell reaches, yet its bond to one Sc, which is 4.5 Å from the defect, goes from 3.17 to 3.33 Å. So the distortion may be that of the defect and its copies together, and a lone one's may differ. A learned potential (PET-OMat) gave DFT its first guess. It also pushed the atoms around this vacancy to look for other minima, and the lowest that it reached in that way led DFT to the form that counts. Such a search can miss a still lower one. Also relaxed: the same site from the undistorted crystal, 1.30 eV higher (its largest move is Pd's 0.28 Å). That comparison is only on the relaxation's coarser k-points.", "The remaining notes are on the crystal's structure and ground state.", "Learned potentials relaxed some other structures of this formula and put them higher, and DFT didn't calculate them, so one may still be lower."]}, "run_times": {"this_property": ["The learned potential PET-OMat, relaxations of a supercell with a vacancy (63 atoms, 1 defect position): 50 s on 16 vCPUs (AMD EPYC).", "r²SCAN relaxation in a fixed cell, 3 runs (3×3×3 k-mesh): from 26 s (63 atoms, 4 steps) to 36 s (64 atoms, 5 steps) on 16 vCPUs (AMD EPYC), summing to 93 s.", "r²SCAN single point, 6 runs (63 atoms): from 15 s (3×3×3 k-mesh) to 79 s (6×6×6 k-mesh) on 16 vCPUs (AMD EPYC), summing to 3.6 min.", "r²SCAN single point, 2 runs (4 atoms): 5 s (432 k-points) and 8 s (3,456 k-points) on 4 vCPUs (AMD EPYC).", "Together these used 96 vCPU-minutes.", "Its runs, timed or not, include those on the perfect crystal, but not any shared ones behind its element's energy."]}}